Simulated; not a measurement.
{"formula": "BaSrSnO4", "space_group": "Cmcm", "property": "lattice thermal conductivity", "of": {"temperature_K": 300}, "method": {"name": "harmonic phonons by finite displacements in r²SCAN", "program": "Our DFT code for the forces and phonopy 4.13 for the interpolation, with our own scripts for the force constants and sums", "known_error": "In our tests of r²SCAN, 11 of 136 crystals with a measured structure had an imaginary mode, and in 7 crystals whose lowest mode was at 20i to 73i cm⁻¹, VASP's lay within 9 cm⁻¹ of it."}, "notes": ["Wavevectors q are in the reciprocal axes of the conventional cell. After ≡ comes the shortest equivalent one.", "The values leave out spin–orbit coupling.", "The remaining notes are on the crystal's structure and ground state.", "The gap in r²SCAN is typically 20 to 30% too narrow, by our tests."], "caution": "Some of these results are doubtful; see the notes after them.", "structure": {"cell": {"a": 5.811, "b": 12.981, "c": 5.814}, "sites": [["Ba", "4c", 0, 0.1009, 0.25], ["Sr", "4c", 0, 0.3935, 0.25], ["Sn", "4c", 0, 0.7478, 0.25], ["O", "4c", 0, 0.5872, 0.25], ["O", "4c", 0, 0.9057, 0.25], ["O", "8d", 0.25, 0.25, 0]], "relaxed_in": "r²SCAN", "starting_structure": "a calculated one from the Alexandria database"}, "values": {"conductivity_W_per_m_K": null}, "ground_state": {"method": "r²SCAN", "program": "our DFT code", "energy_above_hull_meV_per_atom": 18, "magnetic_order": "none"}, "notes_on_the_results": {"notes": ["No conductivity was calculated, since the Boltzmann equation needs every phonon to be real.", "There are imaginary modes at 2 of the 6 wavevectors that were calculated. The lowest calculated mode is 72i cm⁻¹ at the zone-boundary point q = (1, 0, 0) ≡ (0, 1, 0). It has 77% of its kinetic energy on O and 21% on Sr. O moves furthest. So the crystal would distort at 0 K, unless zero-point motion prevents it. Heat can make such a structure stable, which harmonic phonons can't show."]}, "run_times": {"this_property": ["Our DFT code, r²SCAN single point, 64 runs: from 8 s (14 atoms, 128 k-points) to 31 s (28 atoms, 64 k-points) on 16 vCPUs (AMD EPYC), summing to 19 min.", "Our DFT code, r²SCAN DFPT permittivity and Born charges with their ground state (14 atoms, 48 k-points, further k-points of its own for the field's response): 13 s on 16 vCPUs (AMD EPYC).", "phonopy, phonon spectrum and thermal properties from given force constants (14 atoms): 4 s on 4 vCPUs (AMD EPYC).", "phonopy, phonon density of states from given force constants (14 atoms): 2 s on 4 vCPUs (AMD EPYC).", "Together these used 5.1 vCPU-hours."]}}